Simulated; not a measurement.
{"material": "amorphous Al₇₈Hf₂₂ oxide", "nominal_atomic_percent": {"Al": 29.89, "Hf": 8.43, "O": 61.69}, "how_its_cells_were_made": "The learned potential PET-MAD-S 1.6 cooled 6 melts of about 100 atoms (starting temperature 3700 to 4200 K) at 81 to 93 K/ps, with its pressure corrected to DFT's, to 45% of their starting temperature, and then to 300 K in a few ps. VASP, in r²SCAN+rVV10 without spin, then relaxed each glass's atoms and volume at 0 K. Springs kept the hot anions from pairing. So fast a quench leaves more disorder than a real glass has, and the composition may really crystallise or unmix.", "cell": "Number 3 of 6. One cell's values scatter about the glass's.", "atoms_in_the_cell": {"Al": 30, "Hf": 8, "O": 61}, "structure": {"method": "A learned potential's quench, last relaxed in r²SCAN+rVV10 by our DFT code.", "cubic_cell_side_angstrom": 10.405, "positions_angstrom": {"Al": [[7.4, 2.42, 8.0], [10.17, 3.09, 7.16], [3.64, 6.96, 1.39], [0.36, 1.48, 1.92], [8.11, 6.52, 3.01], [6.6, 5.98, 0.23], [4.43, 5.46, 6.37], [0.65, 8.19, 7.63], [5.98, 2.84, 0.27], [2.83, 10.23, 8.64], [5.16, 8.71, 6.34], [8.26, 1.12, 5.84], [2.91, 4.84, 3.7], [4.01, 4.95, 9.62], [0.29, 9.24, 10.33], [7.6, 9.83, 3.73], [7.88, 2.3, 2.82], [3.55, 0.99, 6.43], [0.35, 0.41, 5.21], [2.97, 3.14, 7.89], [4.83, 9.85, 3.97], [9.98, 8.28, 4.65], [7.77, 4.87, 6.01], [3.26, 1.93, 0.46], [8.39, 0.85, 0.62], [5.5, 4.79, 2.5], [2.21, 8.8, 5.43], [9.13, 3.55, 10.31], [1.92, 9.31, 2.42], [6.31, 6.93, 8.08]], "Hf": [[5.12, 10.01, 0.95], [5.67, 2.81, 4.92], [0.89, 6.07, 1.04], [7.8, 9.44, 8.73], [9.13, 6.34, 9.11], [1.33, 5.63, 6.46], [10.18, 4.66, 3.88], [2.63, 1.89, 3.75]], "O": [[4.89, 1.78, 1.15], [2.5, 1.37, 7.91], [9.47, 3.04, 3.0], [3.88, 8.7, 4.94], [6.08, 2.74, 8.98], [4.14, 2.67, 6.51], [8.45, 0.57, 2.36], [9.6, 5.93, 2.3], [6.7, 6.15, 2.03], [6.25, 8.7, 7.8], [5.14, 6.97, 6.71], [9.95, 1.65, 6.2], [1.41, 9.22, 8.92], [2.18, 0.48, 5.4], [5.85, 4.71, 5.63], [10.22, 7.55, 0.11], [8.17, 5.42, 4.37], [7.24, 1.44, 4.38], [10.4, 4.83, 10.17], [3.57, 4.9, 7.83], [9.0, 3.02, 8.53], [7.45, 2.98, 6.31], [2.13, 7.57, 6.73], [6.83, 0.04, 10.34], [0.18, 6.59, 5.03], [9.26, 10.14, 9.99], [6.26, 9.44, 5.1], [1.35, 3.73, 7.42], [2.09, 2.17, 1.76], [2.87, 5.84, 0.23], [9.91, 2.04, 0.51], [0.74, 1.06, 3.58], [3.42, 0.25, 10.22], [1.15, 8.82, 3.92], [0.44, 6.41, 8.04], [3.46, 10.18, 2.69], [7.43, 7.42, 9.7], [4.11, 5.89, 2.75], [6.56, 3.5, 3.16], [7.61, 2.53, 0.9], [6.08, 9.84, 2.69], [4.47, 1.07, 4.71], [1.49, 5.19, 2.74], [8.49, 8.15, 3.58], [4.78, 8.1, 0.78], [1.62, 3.52, 4.46], [4.1, 3.48, 3.57], [7.96, 4.94, 10.18], [2.11, 7.77, 1.65], [9.02, 10.12, 4.91], [9.28, 8.3, 8.05], [0.84, 10.16, 1.32], [9.71, 4.42, 6.07], [3.06, 5.54, 5.3], [0.46, 9.21, 6.15], [3.97, 9.86, 7.27], [3.34, 3.23, 9.68], [7.72, 5.92, 7.47], [7.68, 0.71, 7.49], [5.4, 6.03, 9.31], [5.35, 4.45, 0.74]]}}, "density": {"method": "The volume that VASP's r²SCAN+rVV10 gave after the learned potential's quench.", "known_error": "It was 4% from the measured density (root mean square) in 45 oxide glasses and dense films.", "g_per_cm3": 4.74}, "thermal_conductivity": {"method": "Calculated by the harmonic theory of Allen and Feldman, in r²SCAN+rVV10 without spin, by our plane-wave PAW DFT code. That relaxed the cell's atoms again at its volume, to 0.003 eV/Å, and found its force constants by perturbation theory, at 500 eV and Γ. They were interpolated to 4×4×4 wavevectors, with the long-ranged forces of the Born charges. A mode's diffusivity sums its couplings to the others by the heat flux, and we gave that sum's delta function a Gaussian's standard deviation of 1.5 meV, which is four spacings of the lower half of the modes. The modes have Bose–Einstein statistics, and the structure is frozen at every temperature. Anharmonicity, the long free paths of sound waves, any electrons' heat and a film's interfaces are left out.", "known_error": "It usually reads low, and it failed its check on films. For about 55 bulk oxide glasses at room temperature, it gave a median 0.8 of the measured value, and 0.65 to 1.1 for eight in ten. About a quarter of those were measured as diffusivities, which we multiplied by our own heat capacities. For 19 oxide and nitride films the median was 0.8 too, but that range was 0.5 to 1.6, and it predicted the changes between one laboratory's films no better than assuming none. In–Zn and In–Ga–Zn oxides read 0.45 to 0.75, and no oxide of Hf or Zr could be checked. Other temperatures are nearly unchecked, and the cold values can be much lower still, as Si₃N₄'s was at 100 K.", "at_300_k_w_per_m_k": 1.06, "along_x_y_and_z_at_300_k_w_per_m_k": [1.1, 1.01, 1.06], "by_temperature_w_per_m_k": {"100 K": 0.394, "150 K": 0.626, "200 K": 0.812, "250 K": 0.953, "300 K": 1.06, "400 K": 1.19, "500 K": 1.27, "600 K": 1.32}}, "dielectric_response": {"method": "Perturbation theory in r²SCAN+rVV10 by our DFT code, on a shifted 2×2×2 mesh, with the ions' part from the harmonic modes at Γ. One soft mode can dominate that part in a cell.", "known_error": "These weren't themselves checked against measurements. In 356 oxide cells both constants were a median 2% above those of a method in VASP, whose static constant erred by about 25% against measured oxides. That one was 1.6 to 1.8 times too high for five of nine films with much La or Zr, and only 0.4 to 0.6 of the four highest measured constants, those of Nb₂O₅, SrTa₂O₆, LaLuO₃ and a bismuth borate.", "electronic_dielectric_constant": 3.1, "static_dielectric_constant": 10.7, "mean_born_charges_e": {"Al": 2.83, "Hf": 4.5, "O": -1.98}}, "run_times": ["r²SCAN+rVV10 relaxation, perturbation theory with a field and Allen–Feldman sums in our DFT code (99 atoms): 474 s on 16 vCPUs (AMD EPYC)."]}